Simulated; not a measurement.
{"formula": "BaGa2Si2O8", "space_group": "C2/c", "property": "point defect", "of": {"defect": "Cr on Ga's site", "site": ["Ga", "8f", 0.1301, 0.434, 0.886]}, "method": {"name": "HSE06 supercell at one k-point, with the atoms held where r²SCAN left them after a search in PBEsol, and corrected for its size", "program": "VASP 6.6.1, with our DFT code for the band gap and the permittivities, and pydefect 0.10.1 for the correction", "known_error": "Twelve levels of V to Ni in five semiconductors, none an oxide or halide, lay 0.2 eV too near the valence band on average and up to 0.75."}, "notes": ["Only the nearest neighbours are listed, so longer bonds may be left out.", "The remaining notes are on the crystal's structure and ground state.", "A real form can lie above another if it is made at high pressure or temperature. DFT can also misrank two forms, as r²SCAN puts rutile above anatase, and hcp Co above bcc.", "The gap in r²SCAN is typically 20 to 30% too narrow, by our tests."], "caution": "Some of these results are doubtful; see the notes after them.", "values": {"host_band_gap_eV": 6.0, "stable_charges": [2, 1, 0, -1], "transition_levels": [{"charges": "+2/+1", "above_valence_band_eV": 0.51, "below_conduction_band_eV": 5.49}, {"charges": "+1/0", "above_valence_band_eV": 2.91, "below_conduction_band_eV": 3.09}, {"charges": "0/-1", "above_valence_band_eV": 4.79, "below_conduction_band_eV": 1.21}]}, "structure": {"cell": {"a": 13.497, "b": 13.243, "c": 8.75, "beta": 100.86}, "sites": [["Ba", "8f", 0.1861, 0.2499, 0.2157], ["Ga", "8f", 0.0762, 0.1239, 0.534], ["Ga", "8f", 0.1301, 0.434, 0.886], ["Si", "8f", 0.0766, 0.3621, 0.5204], ["Si", "8f", 0.1444, 0.0706, 0.9046], ["O", "8f", 0.0447, 0.3676, 0.9917], ["O", "8f", 0.0604, 0.1172, 0.9967], ["O", "8f", 0.1072, 0.2496, 0.4689], ["O", "8f", 0.1159, 0.4308, 0.3894], ["O", "8f", 0.1353, 0.051, 0.3984], ["O", "8f", 0.1376, 0.3838, 0.6951], ["O", "8f", 0.1425, 0.1187, 0.7341], ["O", "8f", 0.2499, 0.1159, 0.0043]], "relaxed_in": "r²SCAN", "starting_structure": "a measured one from the Crystallography Open Database"}, "ground_state": {"method": "r²SCAN", "program": "our DFT code", "energy_above_hull_meV_per_atom": 10, "magnetic_order": "none"}, "notes_on_the_results": {"notes": ["Charges from +3 to −3 were calculated, in a supercell of 104 atoms whose images lie 12.0 Å apart. There, at one mean-value k-point, away from Γ, VASP relaxed 44 defect structures with PBEsol, and then, with r²SCAN, the best at each charge that the defect held. A relaxation stops, often at its first step in the second functional, once it is predicted to gain under 4 meV more in the first or 8 meV in the second, and that gain is counted. One that runs out of steps may have up to 50 meV left. The size correction (after Kumagai and Oba) uses a static permittivity of 6.3 to 9.7 by axis. Of two sites it is on the one that is lowest at a charge of +3, by 0.14 eV in PBEsol. Its other charges were started only there, and on another site its levels may differ.", "VASP then ran HSE06 on six of the defect's structures and on the perfect cell, with the atoms held. Those are the states that were stable in r²SCAN or might become so, with any other spin that lay lowest in PBEsol but that neither of the two could hold, and the hybrid hasn't tested any other charge. The valence-band top is the perfect cell's highest level, moved by r²SCAN's step from its k-point to the true top, and the gap of 6.0 eV is HSE06's by our DFT code.", "As the Fermi level rises through the gap, the defect's charge goes from +2 to +1, then 0, then −1. (+2/+1) lies 0.51 eV above the valence-band top and 5.49 eV below the conduction-band bottom. (+1/0) lies 2.91 eV above the valence-band top and 3.09 eV below the conduction-band bottom. (0/−1) lies 4.79 eV above the valence-band top and 1.21 eV below the conduction-band bottom.", "Counting from the valence-band top, the study from r²SCAN's energies, in the same gap, has (+3/+2) at 0.11 eV; (+2/+1) at 1.08 eV; (+1/0) at 3.32 eV; (0/−1) at 4.89 eV; (−1/−2) at 5.72 eV.", "At a charge of +2, with one unpaired electron and 94% of the atoms' spin on one Cr, it has 4 O at 1.68 to 1.73 Å, where Ga had 4 O at 1.80 to 1.84 Å. At a charge of +1, with two unpaired electrons and 96% of the atoms' spin on one Cr, it has 4 O at 1.74 to 1.79 Å, where Ga had 4 O at 1.80 to 1.84 Å. At a charge of 0, with three unpaired electrons and 97% of the atoms' spin on one Cr, it has 4 O at 1.82 to 1.89 Å, where Ga had 4 O at 1.80 to 1.84 Å. At a charge of −1, with four unpaired electrons and 96% of the atoms' spin on one Cr, it has 4 O at 1.91 to 2.15 Å, where Ga had 4 O at 1.80 to 1.84 Å, and lies 0.4 Å off the site.", "At a charge of +2, HSE06 leaves a force of 0.8 eV/Å, net of any in the perfect cell, on an atom, so that state might gain up to some tenths of an eV by relaxing.", "At a charge of +3, +1 and −3 at least one starting structure didn't settle, or rearranged the whole cell, and is left out. Where Cr has a partly filled d or f shell, its levels are less sure, since its structures and spins come from semilocal functionals, and a hybrid too can misplace such a shell.", "In the study in r²SCAN, the last hole at a charge of +2 is bound hardly more deeply, if at all, than one that traps itself in the perfect crystal, which gains 1.00 eV with its self-interaction avoided. So it may belong or pass to the host, and that charge may not be stable. HSE06 often makes so wide a gap too narrow, by a few tenths of an eV or, in the widest, by over 2 eV, so levels may lie further from one edge or both than is given, and one just inside the true gap may be missed.", "The remaining notes are on the crystal's structure and ground state.", "The crystal lies 10 meV per atom above another structure of this formula, one built by analogy with a form of BaAl₂Si₂O₈, in space group P2_1/c."]}, "run_times": {"this_property": ["Our DFT code, r²SCAN single point (52 atoms, 18 k-points): 15 s on 16 vCPUs (AMD EPYC).", "Our DFT code, HSE06 single point (52 atoms, 8 k-points): 4.4 min on 32 vCPUs (AMD EPYC).", "Our DFT code, r²SCAN single point with band energies (52 atoms, 30 k-points, bands at 4 k-points): 23 s on 16 vCPUs (AMD EPYC).", "Our DFT code, r²SCAN DFPT Γ-point phonons, permittivity and Born charges with their ground state (52 atoms, 18 k-points, further k-points of its own for the field's response): 5.2 min on 16 vCPUs (Intel Xeon).", "pydefect, finite-size charge corrections, 48 runs: 2 to 5 s each on 4 vCPUs, summing to 2.2 min.", "Its runs, timed or not, include those on the perfect crystal, and the semilocal search for the defect's structures."]}}